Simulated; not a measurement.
{"material": "a (001) superlattice of rock-salt MgO and ZnO, with 2 and 1 planes of cations in turn, stress-free", "wanted": "its energy against competing phases", "series": ["a (001) superlattice of rock-salt MgO and another oxide, with 2 and 1 planes of cations in turn, stress-free: that oxide changes", "a (001) superlattice of rock-salt MgO and ZnO, stress-free: the number of planes of each changes", "a (hkl) superlattice of rock-salt MgO and ZnO, with 2 and 1 planes of cations in turn, stress-free: the layers' plane changes"], "method": "Plane-wave PAW DFT in VASP 6.6.1 (a patched build, r10), at 0 K and without spin, in a neutral periodic cell, Mg₈Zn₄O₁₂. It has a cutoff of 600 eV, mostly the GW potentials, a correction for Pulay stress, and 9 k-points, moved a quarter of a step off Γ. The learned potential PET-MAD searched for distortions from 34 shaken starts, and PBEsol relaxed its lowest minimum. Each functional relaxed the atoms and the lattice itself, and went on downhill wherever a vibration at Γ was unstable, alone or with a strain, whose stiffness was taken from the learned potential. So only distortions with this cell's period were tried. Each other phase has its own search and relaxations, in a cell and on a k-mesh of its own. The wurtzite cell had no test of its vibrations in DFT. HSE06's energies are for the r²SCAN+rVV10 structures, as PBEsol's on a fine k-mesh plus the hybrid's change from it on a coarse one.", "definitions": "A formula unit is that of the undoped host, MgO, with its share of any added or missing atoms. Energies have no zero-point or thermal part, and no surfaces. A cell's framework is the bonds of the cations on Mg's sites, up to 1.3 times each one's mean length. The cell counts as its phase while it keeps most of the ideal framework's bonds, gains few others, and keeps roughly its shape, so it may be tilted, distorted, or rebuilt around a dopant. Coordinations are Hoppe's effective ones. Wurtzite includes its flattened form, in which each atom has five bonds. Other compounds of these elements, which weren't tried, may lie lower.", "known_errors": ["Against measurements, where the first method is judged by marks that were set beforehand.", "Whether (Be,Mg)O films grow as rock salt or as wurtzite, in r²SCAN+rVV10, PBEsol, the LDA and HSE06: it's right in 2, 2, 2 and 2 of 2 (mark 100%). That passes.", "No superlattice has a check against measurements.", "No energy of splitting has a check against measurements.", "In four cases, finer k-meshes moved these energies by up to 1.5 meV per formula unit (6% of that difference), and HSE06's by up to 4 meV (1% of that one).", "The learned potential slightly favours polar forms. Of the first 135 cells that were searched again from another seed, two ended lower, by 1 and 4 meV per formula unit. "], "a_formula_unit_could_split_into": {"rock-salt MgO": 0.667, "wurtzite ZnO": 0.333}, "its energy over the compounds into which it could split, in meV per formula unit": {"r²SCAN+rVV10": 46.7, "PBEsol": 63.7, "LDA": 60.9, "HSE06": 83.9, "methods_agree_on_the_sign": "yes"}, "each_phase_in_r²SCAN+rVV10": {"rock-salt": {"space_group": "I4/mmm", "a_b_c_A": [4.216, 4.216, 4.209], "volume_per_formula_unit_A3": 18.7, "mean_bond_A_and_coordination": {"Mg": [2.103, 6.0], "Zn": [2.114, 6.0]}, "framework's_bonds": {"ideal": 72, "lost": 0, "new": 0}, "largest_shift_from_an_ideal_site_A": 0.02, "HSE06_gap_eV": 4.37}, "rock-salt MgO": {"space_group": "Fm-3m", "a_b_c_A": [4.187, 4.187, 4.187], "volume_per_formula_unit_A3": 18.35, "mean_bond_A_and_coordination": {"Mg": [2.093, 6.0]}, "framework's_bonds": {"ideal": 48, "lost": 0, "new": 0}, "largest_shift_from_an_ideal_site_A": 0.0, "HSE06_gap_eV": 6.66}, "wurtzite ZnO": {"space_group": "P6_3mc", "a_b_c_A": [3.227, 3.229, 5.207], "volume_per_formula_unit_A3": 23.5, "mean_bond_A_and_coordination": {"Zn": [1.969, 4.0]}, "framework's_bonds": {"ideal": 16, "lost": 0, "new": 0}, "largest_shift_from_an_ideal_site_A": 0.03, "HSE06_gap_eV": 2.57}}, "run_times": ["a search with the learned potential PET-MAD, 3 runs (8 to 24 atoms): 26 to 43 s each on 16 vCPUs (AMD EPYC, Intel Xeon).", "PBEsol relaxation in VASP, 6 runs (8 to 24 atoms): 9 to 94 s each on 16 vCPUs (AMD EPYC, Intel Xeon).", "PBEsol forces on displaced atoms in VASP, 2 runs (16 to 24 atoms): 86 to 513 s each on 16 vCPUs (AMD EPYC).", "r²SCAN+rVV10 relaxation in VASP, 3 runs (8 to 24 atoms): 81 to 818 s each on 16 vCPUs (AMD EPYC, Intel Xeon).", "PBEsol permittivity and Born charges by perturbation theory in VASP, 3 runs (16 to 24 atoms): 111 to 294 s each on 16 vCPUs (AMD EPYC, Intel Xeon).", "r²SCAN+rVV10 forces on displaced atoms in VASP, 3 runs (16 to 24 atoms): 383 to 1,519 s each on 16 vCPUs (AMD EPYC, Intel Xeon).", "r²SCAN+rVV10 forces on a crystal that slides across the grid in VASP (24 atoms): 288 s on 16 vCPUs (AMD EPYC).", "r²SCAN+rVV10 relaxation under constant forces in VASP (24 atoms): 371 s on 16 vCPUs (Intel Xeon).", "r²SCAN+rVV10 levels on a fine mesh in VASP (24 atoms): 292 s on 16 vCPUs (Intel Xeon).", "PBEsol relaxation under constant forces in VASP (24 atoms): 68 s on 16 vCPUs (Intel Xeon).", "PBEsol levels on a fine mesh in VASP, 4 runs (8 to 24 atoms): 38 to 243 s each on 16 vCPUs (AMD EPYC, Intel Xeon).", "LDA relaxation in VASP, 3 runs (8 to 24 atoms): 22 to 162 s each on 16 vCPUs (AMD EPYC, Intel Xeon).", "LDA forces on displaced atoms in VASP, 2 runs (16 to 24 atoms): 42 to 198 s each on 16 vCPUs (AMD EPYC).", "LDA permittivity and Born charges by perturbation theory in VASP (24 atoms): 256 s on 16 vCPUs (AMD EPYC).", "LDA relaxation under constant forces in VASP (24 atoms): 83 s on 16 vCPUs (Intel Xeon).", "LDA levels on a fine mesh in VASP (24 atoms): 91 s on 16 vCPUs (Intel Xeon).", "HSE06 single point in VASP, 3 runs (8 to 24 atoms): 93 to 210 s each on 32 vCPUs (AMD EPYC, Intel Xeon).", "dielectric-dependent hybrid single point in VASP (24 atoms): 242 s on 32 vCPUs (Intel Xeon)."]}